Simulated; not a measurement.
{"formula": "In2(O2)F6", "space_group": "Fmmm", "property": "relaxed structure and formation energy", "method": {"name": "r²SCAN+rVV10", "program": "dft", "known_error": "On layered crystals in our tests, it missed measured formation enthalpies by 0.08 eV per atom and volumes by 1.9% on average; but in 131 F-rich crystals, r²SCAN+rVV10, mostly without a U, made every volume smaller than the measured one, by 6% on average. Its competing phases and elements may have used any of our builds. Put on one zero, their energies agreed within 0.13 meV per atom in nine of ten, but about one magnetic run in fifty ended in another state."}, "notes": ["A learned potential took the relaxation's first steps, and DFT finished it. No distortion of lower symmetry was looked for, except any that an order of spins or orbitals brings, so the crystal may be unstable against one.", "The hull is built from a list of measured and predicted phases of these elements, in the same method. Most of those were relaxed by a learned potential and then loosely by DFT, which in a few left the potential's cell as it was.", "The formula unit of a net moment is InOF₃.", "A label such as F1 counts that element's sites, in the structure's order.", "The formation energy is relative to fcc In, O₂ molecules and F₂ molecules.", "Our list of phases has no other structure of this formula, so none was compared.", "Where the moments lie on non-metals, the gap in r²SCAN+rVV10 can be far narrower than a hybrid functional's.", "r²SCAN+rVV10 can choose the wrong magnetic order, or give one to a crystal that really has none."], "caution": "Some of these results are doubtful; see the notes after them.", "structure": {"cell": {"a": 6.527, "b": 8.291, "c": 12.473}, "sites": [["In", "8f", 0.25, 0.25, 0.25], ["O", "8g", 0.0923, 0, 0], ["F", "8d", 0.25, 0, 0.25], ["F", "16m", 0, 0.2431, 0.3545]], "relaxed_in": "r²SCAN+rVV10", "before_relaxation": {"source": "a calculated one from the Alexandria database", "space_group": "Fmmm", "cell": {"a": 6.643, "b": 8.413, "c": 14.264}, "sites": [["In", "8f", 0.25, 0.25, 0.25], ["O", "8g", 0.0927, 0, 0], ["F", "8d", 0.25, 0, 0.25], ["F", "16m", 0, 0.2481, 0.3429]]}}, "values": {"formation_energy_eV_per_atom": -2.196, "energy_above_hull_meV_per_atom": 91, "cohesive_energy_eV_per_atom": 3.83, "band_gap_eV": 2.76, "gap_is_direct": false, "least_direct_gap_eV": 2.81, "density_g_per_cm3": 3.7, "volume_Å3_per_atom": 16.87, "magnetic_order": "ferromagnetic", "kind_of_order_is_decided_in_this_method": false, "net_moment_μB_per_formula_unit": 1.0, "dimensions_of_bonding": 2, "is_polar": false, "nearest_neighbours_Å": {"O–O": 1.2, "In–F": 2.07}, "neighbours": {"In": "6 F (2 at 2.07 and 4 at 2.09 Å) [InF₆ octahedron, angles 77 to 103°]", "O": "1 O at 1.20 Å", "F1": "2 In at 2.07 Å (180° apart)", "F2": "2 In at 2.09 Å (103° apart)"}, "shortest_distances_of_other_pairs_Å": {"In–In": 3.26}, "lowest_mixture_of_other_formulas": [{"formula": "InF3", "space_group": "Pnma", "share_of_atoms": 0.8, "formation_energy_eV_per_atom": -2.841, "structure_is_by_analogy": true}, {"formula": "O2", "space_group": "C2/m", "share_of_atoms": 0.2, "formation_energy_eV_per_atom": -0.068, "structure_is_from": "the Materials Project"}], "energy_above_that_mixture_meV_per_atom": 91}, "notes_on_the_results": {"notes": ["The lowest orders that were compared lie within 1 meV per magnetic atom of each other, so in this method the crystal would order only below about 10 K, if at all, unless other pairs of spins couple more strongly.", "In a separate calculation of its elastic constants at 0 K, a strain lowered the structure's energy, so it came out mechanically unstable. These values are for it undistorted.", "Through its 6 F, In shares edges with 2 In, and corners with 2 In (In–F–In 180°). That count leaves out O.", "The strongest bonds, judged by their lengths, form layers and separate O₂ groups, and the shortest contact between those is O–F at 2.86 Å.", "The InF₃ in the mixture lies 9 meV per atom below a measured form, which is in space group R-3c (COD 1535574).", "The magnetic order is undecided, since the lowest states are too close to rank with confidence.", "The band gap is indirect, from the zone-boundary point k = (0, 1, 1) to Γ. Both edges of the gap belong to the majority spin. The least direct gap within one spin lies at Γ. Here k is in the reciprocal axes of the conventional cell."]}, "run_times": {"relaxation_and_ground_state": ["The learned potential PET-MAD, first guess at the structure, which DFT may not use (10 atoms): 11 s on 4 vCPUs (AMD EPYC).", "r²SCAN+rVV10 single point, 10 runs: from 6 s (10 atoms, 36 k-points, light settings) to 13 s (10 atoms, 96 k-points, spin-polarised, light settings) on 4 vCPUs (AMD EPYC), summing to 1.8 min.", "r²SCAN+rVV10 single point, 4 runs (20 atoms, spin-polarised, light settings): from 7 s (32 k-points) to 10 s (48 k-points) on 16 vCPUs (AMD EPYC), summing to 35 s.", "r²SCAN+rVV10 relaxation, 6 runs (spin-polarised): from 8 s (10 atoms, 245 k-points, 2 steps) to 19 s (20 atoms, 30 k-points, 10 steps) on 16 vCPUs (AMD EPYC), summing to 72 s.", "r²SCAN+rVV10 single point with band energies, 2 runs (10 atoms, 256 k-points, spin-polarised): 9 s (bands at 8 k-points) and 12 s (bands at 73 k-points) on 16 vCPUs (AMD EPYC).", "Together these used 42 vCPU-minutes."]}}